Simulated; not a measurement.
{"film": "Ir", "face": "Ir(111)", "precursor": "Ir(acac)3", "co_reactants": ["Zn(C2H5)2"], "abbreviations": {"Hacac": "acetylacetone (enol), C5H8O2", "acac": "acetylacetonate, C5H7O2"}, "about": "A calculated cycle of thermal atomic layer deposition (ALD), in growth on one face of the film itself, so it says nothing of nucleation on another material. Its values are calculated, and use a measurement only where they say so. The precursor and the process may never have been tried, and volatility wasn't calculated. * marks an adsorbed species, (g) a gas and (s) a solid. Formulas show which atoms are joined, and no multiple bonds.", "caveat": "In rev-vdW-DF2's tests of this slab with Cl, CO and an adatom, a finer k-mesh than the energies' moved an energy of adsorption by up to 0.02 eV (1.0%), a wider cell (where the site was the same) by 0.05 eV (2.3%), and more held layers by 0.06 eV (2.9%), where the percentages are of those energies' mean size.", "series": ["Thermal ALD on Ir(111) with Zn(C2H5)2, in which the metal's precursor changes", "Thermal ALD on Ir(111) from Ir(acac)3, in which the co-reactant changes", "Thermal ALD from Ir(acac)3 and Zn(C2H5)2, in which the film or its face changes"], "conditions": "Ir(acac)3 at 10 Pa for 2 s, then Zn(C2H5)2 at 100 Pa for 10 s, each followed by 5 s in vacuum.", "method": {"slab": "The slab was cut from the crystal at rev-vdW-DF2's lattice (a = 3.859 Å), and is 11.1 Å thick, with its lowest 67% of atoms held.", "dft": "Plane-wave PAW DFT in our DFT code. Each adsorbed fragment and each step was calculated alone on a slab about 11 to 14 Å wide. Learned potentials proposed poses and paths, and rev-vdW-DF2 gave the structures and the adsorbates' harmonic vibrations. r²SCAN+rVV10, optB88-vdW and RPBE are single points on those. optB88-vdW is close kin to rev-vdW-DF2, so their agreement shows little. RPBE has no dispersion, and can leave a molecule unbound on those structures, which acts as a false barrier to its landing, so its kinetics means little for bulky precursors.", "network": "The steps were listed by rule: the loss of each ligand, the scissions of small fragments, chosen transfers of H and of ligands, and the ways to volatile products. A step outside that list may be faster. A metal complex or silane that any of our cycles doses is taken only in the pose in which it lands, even where a step makes it on the face. Some have a form that is lower by 0.2 to about 2 eV, so such a step can be far too slow. A larger ligand breaks down only by the one or two routes that a rough search with the learned potential PET-MAD found easiest, and takes H in one order. That choice matters: for one Ru precursor, adding other cycles' carbon fragments cut the growth 7 to 600 times, and the precursor's own deposition thousands of times. The co-reactant by itself runs on all this cycle's steps, which depend on the precursor's ligands, so its own deposit, and whether growth counts as self-limited, can differ greatly between cycles on one face.", "rates": "Harmonic transition-state theory, on the adsorbates' own modes less a saddle's lowest, with those under 50 cm⁻¹ raised to that, and ideal gases with their full entropy. There's no tunnelling, and equivalent paths count once. Diffusion and a molecule's landing in its adsorbed state are assumed to have no barrier. An atom joins or leaves a solid, with no barrier, as a bare adatom. On a flat face a lone one usually lies well above the solid, so the last ligand may leave more easily at a real step or island. A metal atom can also do so with one of the face's O, as at a kink, and in a further run with one halogen. Either can give etching, which may or may not be real. Where DFT's layers of a compound film's own elements, or of Al or Zn, gather into islands, atoms also pass straight between those and the solids, which can speed etching as well as growth, though a step's values are a lone adatom's. Other atoms first have to leave theirs.", "simulation": "Our own mean-field rate equations, with 15 sites a nm² and nothing fitted to measurements, ran from the clean face for up to 100 cycles. Residues can go on building up for thousands, so even a growth that isn't marked as still changing may later fall, or stop. By-products never return, one with a metal, Si or B but no C or H leaves no faster than its vapour pressure in that functional allows (where it isn't also a reactant, and the calculated solids and 100 Pa of O2 can make it up; RPBE's is often many powers of ten above the others', and can give false etching), and the face keeps its structure. In a cycle, residues stay on top and block the face, and a solid that their chemical potentials favour is only noted. The precursor was also run by itself, on the steps that all its cycles on this face share, and once more with its metal's carbides, nitrides, oxides and phosphides free to grow and one atomic layer of the film within reach. Any carbon of its own can also become graphite, with no barrier, in a third such run, and in no other. In those three its own O, and its N except on a nitride, are crowded as its other fragments are. No other solid has a surface of its own, so the model can miss the growth of an oxide that ends a real window. The cycles ended sooner only where they repeated exactly, or were very slow to integrate. Any others are marked as still changing if their deposit varied by over 5% plus 0.005 atoms a nm² in the last 30, unless they swing. A swing's mean can depend on the time steps. Bare foreign adatoms that are under 1e-20 a site name no solid, unless the face also holds islands of them, or bare carbon chains.", "crowding": "A fragment's binding weakens as in DFT's layers of it, or of one with the same two or more atoms other than H, and steeply beyond the densest, which a small cell can make too sharp for a large ligand. Any other, and NH3, is raised by the layer's spreading pressure times its van der Waals footprint, and if it's volatile by at most its binding. Any attraction in DFT's layers is left out, unless single atoms gather into islands. A gas with a calculated vapour pressure counts as volatile above 1e-4 Pa, a sharp switch that can itself start or stop the growth. Only this cycle's own layers lend their curves, so another cycle on this face may crowd the same fragment differently. A molecule that may lie on top of the layer takes almost no room, so one that evaporates slowly can pile up past a layer. A metal complex's saddle is raised as its reactants are, and any other by the mean of its two sides. There are no hydrogen bonds between unlike species, so NH3 and H2O are hindered too much. In 5678 of our rev-vdW-DF2 calculations of a fragment or a saddle in a layer of another, made after this rule was chosen, the mean rise was 0.52 eV, and 0.80 eV by this rule, whose mean error was 0.50 eV (77% of the rises' mean size). 40% of those layers were of O, CO, Cl or F, and 75% on pure metals. A full layer can jam, since a step's products need their whole size in it, which can give a false lack of growth. Growth can be very sensitive to those sizes: making one residue 7% smaller cut one cycle's a hundredfold, and giving fragments that differ only in H their own sizes, in place of one, moved some onsets by over 200 K, in several functionals alike. The model also assumes that H crowds only H, that bare metal atoms crowd only each other, that a co-reactant's own O, N, halogen, Si, B, Al or Zn species crowd only each other (but for O beside a halide or oxide precursor), and that all the rest crowd each other. In DFT's layers those groups do crowd each other. The assumption stands in for a real layer's defects and for reactions on top of it, so the groups' amounts can add up to more than a real face holds. One further run has a single group. Where a layer was calculated in two cells, and its lone fragment binds more strongly in the wider one than in the narrower, that gain is left out, as is any smaller repulsion."}, "checks_against_measurements": ["This model missed our pass mark against published processes (70% of each outcome right, and temperatures within 50 K, better than guessing their median and 75% in order). So did an earlier version, whose cases guided its changes. It ran at its own doses, on flat faces, and is fitted to no case, but wasn't built blind to any. Growth counted, self-limited or not, at any temperature that the paper tried, unless one foreign solid stayed favoured. The figures are rev-vdW-DF2's. Its new cases are too few for a pass. Of 6 processes that grew the metal, it grew it in 3, but all of those are just old cases with one more dose. In 6 that grew an oxide or a nitride, it grew no metal, but nothing else either. For 7 precursors, its temperatures of decomposition were a mean 219 K from the published ones (42% of the absolute temperature; +162 K with its sign), or 120 K (23%; +40 K) if their carbon can become graphite, against 85 K for guessing their median. Many of the published ones are only upper bounds, and one is disputed. On the old cases, which are no test of the changes, it grew the metal in 19 of the 24 that did (RPBE in 4, and rev-vdW-DF2 in 2 if every adsorbate crowds every other), and wrongly in 3 of the 11 that didn't. It was off by 78 K (16%; +58 K) in 18 lowest reported temperatures of growth, against 47 K for guessing, and by 267 K (50%; +255 K) in 8 of decomposition, or 126 K (24%; +37 K) with graphite, against 86 K. Temperatures outside 50 to 650 °C count as those ends, and without graphite 9 of the 15 precursors didn't decompose below 650 °C. Most of the processes that grew the metal burn the ligands of Ru, Rh or Ir, and none confirms the model's growth from a chloride, or of a silicide or an aluminide.", "Against the tabulated enthalpies of 26 whole reactions of 12 precursors (halides, carbonyls and RuO₄), for each molecule of precursor, the mean absolute error was 1.57 eV (47% of the mean size) in rev-vdW-DF2, 1.59 (47%) in r²SCAN+rVV10, 1.94 (57%) in optB88-vdW and 1.76 (52%) in RPBE. Every one was too far uphill in every method, so the methods' spread doesn't show this error. VASP repeated three of them in all but RPBE, and was a further 0.05 to 0.36 eV uphill (2% to 13% of the error). In rev-vdW-DF2, 93 differences between them of over 0.3 eV (5.1 on average) were 15% off, and 95% had the right sign. So rev-vdW-DF2 missed our pass mark (0.5 eV and 15%). For 3 that burn two precursors' ligands, the mean absolute error was 5.53 eV (8.9% of the mean size) in rev-vdW-DF2, 4.46 (7.1%) in r²SCAN+rVV10, 5.67 (9.1%) in optB88-vdW and 4.88 (7.8%) in RPBE. So rev-vdW-DF2 missed our pass mark (the same).", "Against 15 barriers of small molecules on Ru, Rh, Ir and NiAl, derived from measurements (three are those of functionals that match molecular beams, one of them RPBE), the mean absolute error was 0.41 eV (46% of the mean size) in rev-vdW-DF2, 0.50 (55%) in r²SCAN+rVV10, 0.35 (39%) in optB88-vdW and 0.16 (18%) in RPBE. On average rev-vdW-DF2 put the 7 from the gas 0.56 eV (77%) too low, the 5 splittings on the surface 0.29 eV (31%) too low and the 3 recombinations 0.28 eV (22%) too high. In rev-vdW-DF2, 29 differences between them of over 0.2 eV (0.87 on average) were 58% off, and 86% had the right sign. So rev-vdW-DF2 missed our pass mark (0.2 eV and 25%, with differences under 50% off and 85% right in sign). RPBE met it. Trends between faces are barely tested. No measured case had a halogen, a precursor or a large ligand, or was on Mo or a silicide.", "Against 9 binding energies of H, O and small molecules on Ru, Rh and Ir, derived from measurements, the mean absolute error was 0.33 eV (29% of the mean size) in rev-vdW-DF2, 0.49 (43%) in r²SCAN+rVV10, 0.33 (29%) in optB88-vdW and 0.29 (25%) in RPBE. In rev-vdW-DF2, all of them were too strong. RPBE's error is mostly that of NH₃ and two alkanes, which it binds too weakly or not at all. In rev-vdW-DF2, 7 differences between them of over 0.2 eV (0.61 on average) were 25% off, and 100% had the right sign. So rev-vdW-DF2 missed our pass mark (0.2 eV and 25%, with differences under 50% off and 85% right in sign). Trends between faces are barely tested. No measured case had a halogen, a precursor or a large ligand, or was on Mo or a compound."], "this_network": {"fragments": 55, "steps": {"with a saddle": 80, "with no saddle on their lowest proposed path": 1, "with an estimated top": 3}, "layers": 13}, "how_steps_are_given": "Each functional's list is the reaction energy and the barrier (electronic, in eV), and log10 of the rate constant per second at 200, 300 and 400 °C. All are for the bare face, and count from reactants that lie apart, so crowding changes them. A rate is the constant times each reactant's coverage, and a landing's is for one site at its dose's pressure. The bonds and the prefactor are rev-vdW-DF2's, and the prefactor goes with the electronic barrier at 300 °C. The lists of fastest steps rank only scissions, chosen transfers and desorption, and not additions or most other reverse steps, which may be faster.", "cycle": {"simulation": "rev-vdW-DF2's at 400 °C", "outcome": "no growth of Ir, with solid C favoured", "route": "A closed route for one unit of film, which doesn't run at any useful rate. It's pieced together from the commonest steps in any of that simulation's cycles, with a preference for taking up a co-reactant and for ordinary by-products.", "net": {"reaction": "Ir(acac)3(g) + 9/2 Zn(C2H5)2(g) → Ir(s) + 9/2 Zn(g) + 27/2 C2H4(g) + 6 CO(g) + 6 H2(g)", "electronic energy, and free energy at 200, 300 and 400 °C with each gas at 1 bar, in eV": {"rev-vdW-DF2": [19.12, 0.43, -2.97, -6.34], "r²SCAN+rVV10": [22.96, 4.27, 0.88, -2.49], "optB88-vdW": [18.43, -0.26, -3.66, -7.03], "RPBE": [15.15, -3.54, -6.94, -10.31]}, "agreement": "The functionals disagree on the sign at 300 °C, where they differ by up to 7.82 eV, or 216% of its mean size.", "by_other_methods": {"about": "Enthalpy at 298 K, partly from measurement. The gases and the solid's free atoms are in each method, in Gaussians, with rev-vdW-DF2's vibrations. The atoms condense by their elements' measured enthalpies of sublimation (CRC Handbook, 2000), and a compound forms from its elements in rev-vdW-DF2. It has no spin–orbit coupling, whose lowering of a heavy atom would put deposition further downhill. No rate or simulation uses it. Against the tabulated enthalpies of 12 reductions of gaseous halides and oxides by H₂, the mean absolute error was 0.46 eV (20% of the mean size) in ωB97M-V, 0.55 (23%) in ωB97M(2) and 0.35 (15%) in CCSD(T). So ωB97M-V missed our pass mark (0.5 eV and 15%). On the 26 reactions by which the slabs' methods were checked, the mean absolute error was 0.72 eV (21% of the mean size) in ωB97M-V, 0.85 (25%) in ωB97M(2) and 0.32 (9.4%) in CCSD(T). On the 3 that burn ligands, the mean absolute error was 1.68 eV (2.7% of the mean size) in ωB97M-V, 1.68 (2.7%) in ωB97M(2) and 0.32 (2.1%) in CCSD(T) (on the 1 that gave a value). No scored case had Rh or Ir.", "enthalpy_at_25_°C_eV": {"ωB97M-V": 16.07, "ωB97M(2)": 16.97}}}, "doses": [{"dose": "Ir(acac)3", "sum": "Ir(acac)3(g) → Ir(s) + 6 CO(g) + 6 H2(g) + 9 CH*", "steps": [{"step": "Ir(acac)3(g) → Ir(acac)3*", "rev-vdW-DF2": [-2.22, 0.0, 3.6, 3.5, 3.5], "r²SCAN+rVV10": [-3.06, 0.0, 3.6, 3.5, 3.5], "optB88-vdW": [-2.22, 0.0, 3.6, 3.5, 3.5], "RPBE": [1.53, 1.53, -22.2, -19.4, -17.3]}, {"step": "Ir(acac)3* → Ir(CH3C(O)CC(CH3)O)(acac)2* + H*", "rev-vdW-DF2": [-0.91, 0.5, 9.5, 10.2, 10.7], "r²SCAN+rVV10": [-1.14, 0.5, 9.6, 10.3, 10.8], "optB88-vdW": [-0.9, 0.57, 8.8, 9.6, 10.2], "RPBE": [0.07, 0.55, 9.0, 9.8, 10.4], "bonds_at_the_saddle": "C–H 1.54 Å", "log10_prefactor": 14.6}, {"step": "Ir(CH3C(O)CC(CH3)O)(acac)2* → Ir(acac)2* + CH3C(O)CC(CH3)O*", "rev-vdW-DF2": [-0.49, 0.66, 6.4, 7.6, 8.5], "r²SCAN+rVV10": [-0.49, 0.75, 5.4, 6.8, 7.8], "optB88-vdW": [-0.45, 0.67, 6.3, 7.6, 8.4], "RPBE": [-1.0, 0.49, 8.2, 9.1, 9.8], "bonds_at_the_saddle": "Ir–O 3.27 Å", "log10_prefactor": 13.4}, {"step": "Ir(acac)2* → Ir(CH3C(O)CC(CH3)O)(acac)* + H*", "rev-vdW-DF2": [-0.8, 0.57, 8.1, 8.8, 9.3], "r²SCAN+rVV10": [-0.83, 0.56, 8.3, 8.9, 9.4], "optB88-vdW": [-0.54, 0.87, 5.0, 6.2, 7.1], "RPBE": [-0.56, 1.08, 2.8, 4.4, 5.5], "bonds_at_the_saddle": "C–H 1.50 Å", "log10_prefactor": 13.9}, {"step": "Ir(CH3C(O)CC(CH3)O)(acac)* → Ir(acac)* + CH3C(O)CC(CH3)O*", "rev-vdW-DF2": [0.24, 0.96, 4.0, 5.8, 7.1], "r²SCAN+rVV10": [0.2, 0.96, 4.0, 5.8, 7.1], "optB88-vdW": [0.21, 0.89, 4.7, 6.5, 7.6], "RPBE": [-0.28, 0.7, 6.8, 8.2, 9.1], "bonds_at_the_saddle": "Ir–O 2.69 Å", "log10_prefactor": 14.3}, {"step": "Ir(acac)* → Ir(CH3C(O)CC(CH3)O)* + H*", "rev-vdW-DF2": [-0.18, 0.9, 5.1, 6.5, 7.6], "r²SCAN+rVV10": [-0.25, 0.91, 4.9, 6.4, 7.5], "optB88-vdW": [-0.1, 0.95, 4.4, 6.0, 7.2], "RPBE": [0.08, 1.09, 3.0, 4.9, 6.1], "bonds_at_the_saddle": "C–H 1.50 Å", "log10_prefactor": 14.4}, {"step": "Ir(CH3C(O)CC(CH3)O)* → Ir* + CH3C(O)CC(CH3)O*", "rev-vdW-DF2": [0.32, 0.93, 3.7, 5.5, 6.7], "r²SCAN+rVV10": [0.33, 0.97, 3.3, 5.1, 6.4], "optB88-vdW": [0.27, 0.83, 4.8, 6.3, 7.4], "RPBE": [0.18, 0.78, 5.3, 6.7, 7.8], "bonds_at_the_saddle": "Ir–O 2.68 Å", "log10_prefactor": 13.6}, {"step": "CH3C(O)CC(CH3)O* → CH3C(C)O* + CH3CO*", "times": "3", "rev-vdW-DF2": [-0.19, 0.73, 5.0, 6.3, 7.1], "r²SCAN+rVV10": [0.74, 4.9, 6.2, 7.1], "optB88-vdW": [0.83, 4.0, 5.4, 6.4], "RPBE": [-0.48, 0.88, 3.5, 5.0, 6.0], "bonds_at_the_saddle": "C–C 1.90 Å", "log10_prefactor": 12.7}, {"step": "CH3C(C)O* → CH3CO* + C*", "times": "3", "rev-vdW-DF2": [-0.16, 0.63, 5.1, 6.3, 7.0], "r²SCAN+rVV10": [-0.36, 0.52, 6.3, 7.2, 7.8], "optB88-vdW": [-0.11, 0.71, 4.3, 5.6, 6.5], "RPBE": [0.12, 0.95, 1.7, 3.4, 4.6], "bonds_at_the_saddle": "C–C 1.96 Å", "log10_prefactor": 11.8}, {"step": "CH3CO* → CH2CO* + H*", "times": "6", "rev-vdW-DF2": [0.23, 0.95, 3.2, 4.7, 5.8], "r²SCAN+rVV10": [0.11, 0.88, 3.9, 5.4, 6.4], "optB88-vdW": [0.33, 1.08, 1.8, 3.5, 4.8], "RPBE": [0.49, 1.19, 0.6, 2.6, 4.0], "bonds_at_the_saddle": "C–H 1.48 Å", "log10_prefactor": 13.1}, {"step": "CH2CO* → CHCO* + H*", "times": "6", "rev-vdW-DF2": [-0.23, 0.38, 10.8, 11.3, 11.7], "r²SCAN+rVV10": [0.45, 10.1, 10.7, 11.2], "optB88-vdW": [-0.22, 0.42, 10.3, 10.9, 11.4], "RPBE": [-0.35, 0.26, 12.1, 12.4, 12.6], "bonds_at_the_saddle": "C–H 1.43 Å", "log10_prefactor": 14.7}, {"step": "CHCO* → CO* + CH*", "times": "6", "rev-vdW-DF2": [-1.31, 0.41, 9.4, 10.1, 10.6], "r²SCAN+rVV10": [-1.49, 0.37, 9.9, 10.5, 10.9], "optB88-vdW": [-1.3, 0.44, 9.2, 9.9, 10.4], "RPBE": [-1.37, 0.39, 9.6, 10.3, 10.8], "bonds_at_the_saddle": "C–C 1.66 Å", "log10_prefactor": 13.7}, {"step": "CO* → CO(g)", "times": "6", "rev-vdW-DF2": [2.18, 2.18, -6.5, -2.7, 0.0], "r²SCAN+rVV10": [2.43, 2.43, -9.2, -4.8, -1.8], "optB88-vdW": [2.13, 2.13, -6.0, -2.3, 0.4], "RPBE": [1.8, 1.8, -2.5, 0.7, 2.9], "log10_prefactor": 16.5}, {"step": "C* + H* → CH*", "times": "3", "rev-vdW-DF2": [-0.47, 0.63, 6.5, 7.6, 8.4], "r²SCAN+rVV10": [-0.37, 0.68, 6.0, 7.2, 8.1], "optB88-vdW": [-0.5, 0.66, 6.2, 7.3, 8.2], "RPBE": [-0.54, 0.62, 6.6, 7.7, 8.5], "bonds_at_the_saddle": "C–H 1.53 Å", "log10_prefactor": 13.2}, {"step": "2 H* → H2*", "times": "6", "rev-vdW-DF2": [0.96, 1.01, 4.0, 6.0, 7.3], "r²SCAN+rVV10": [1.18, 1.19, 2.2, 4.4, 6.0], "optB88-vdW": [0.88, 0.95, 4.7, 6.5, 7.8], "RPBE": [0.77, 0.93, 4.9, 6.7, 7.9], "bonds_at_the_saddle": "H–H 0.76 Å", "log10_prefactor": 14.9}, {"step": "H2* → H2(g)", "times": "6", "rev-vdW-DF2": [0.05, 0.05, 11.1, 11.0, 11.0], "r²SCAN+rVV10": [0.06, 0.06, 11.0, 10.9, 10.9], "optB88-vdW": [0.06, 0.06, 11.0, 10.9, 10.9], "RPBE": [-0.02, 0.0, 11.8, 11.6, 11.5], "log10_prefactor": 11.4}, {"step": "Ir* → Ir(s)", "reaction_energy_eV": {"rev-vdW-DF2": -1.83, "r²SCAN+rVV10": -1.93, "optB88-vdW": -1.73, "RPBE": -1.72}}]}, {"dose": "Zn(C2H5)2", "sum": "9/2 Zn(C2H5)2(g) + 9 CH* → 9/2 Zn(g) + 27/2 C2H4(g)", "steps": [{"step": "Zn(C2H5)2(g) → Zn(C2H5)2*", "times": "9/2", "rev-vdW-DF2": [-1.87, 0.0, 4.9, 4.8, 4.8], "r²SCAN+rVV10": [-2.52, 0.0, 4.9, 4.8, 4.8], "optB88-vdW": [-1.81, 0.0, 4.9, 4.8, 4.8], "RPBE": [-0.04, 0.0, -0.4, -0.4, -0.4]}, {"step": "Zn(C2H5)2* → Zn(C2H5)* + C2H5*, with no saddle by assumption", "times": "9/2", "note": "Many starts of Zn(C2H5)2* fell apart as they relaxed on the learned potential PET-MAD, so the simulation lets it split and rejoin with no saddle, beside any path that has one. DFT didn't test that.", "reaction_energy_eV": {"rev-vdW-DF2": -0.72, "r²SCAN+rVV10": -0.47, "optB88-vdW": -0.82, "RPBE": -1.34}}, {"step": "Zn(C2H5)* → Zn* + C2H5*", "times": "9/2", "note": "Its lowest proposed path had no saddle. Any further barrier is the height of a pose on that path over the lowest one.", "rev-vdW-DF2": [-0.23, 9.4, 9.7, 9.9], "r²SCAN+rVV10": [-0.25, 0.11, 10.1, 10.2, 10.3], "optB88-vdW": [-0.2, 0.21, 9.0, 9.4, 9.6], "RPBE": [0.22, 0.65, 4.3, 5.4, 6.2], "log10_prefactor": 11.2}, {"step": "C2H5* → C2H4* + H*", "times": "9", "rev-vdW-DF2": [-0.31, 0.41, 9.2, 9.8, 10.2], "r²SCAN+rVV10": [-0.38, 0.36, 9.7, 10.2, 10.6], "optB88-vdW": [-0.25, 0.52, 8.0, 8.8, 9.4], "RPBE": [-0.13, 0.57, 7.4, 8.3, 8.9], "bonds_at_the_saddle": "C–H 1.51 Å", "log10_prefactor": 13.4}, {"step": "2 CH* → C2H2*", "times": "9/2", "rev-vdW-DF2": [0.63, 1.26, -0.6, 1.8, 3.5], "r²SCAN+rVV10": [0.71, 1.31, -1.2, 1.3, 3.0], "optB88-vdW": [0.56, 1.23, -0.3, 2.0, 3.6], "RPBE": [0.58, 1.23, -0.3, 2.0, 3.6], "bonds_at_the_saddle": "C–C 2.33 Å", "log10_prefactor": 12.9}, {"step": "C2H2* + H* → CH2CH*", "times": "9/2", "rev-vdW-DF2": [0.35, 0.67, 5.7, 6.9, 7.8], "r²SCAN+rVV10": [0.48, 0.69, 5.4, 6.7, 7.6], "optB88-vdW": [0.29, 0.71, 5.3, 6.6, 7.5], "RPBE": [0.29, 0.67, 5.7, 6.9, 7.8], "bonds_at_the_saddle": "C–H 1.37 Å", "log10_prefactor": 12.8}, {"step": "CH2CH* + H* → C2H4*", "times": "9/2", "rev-vdW-DF2": [0.45, 8.0, 8.8, 9.4], "r²SCAN+rVV10": [0.25, 0.45, 8.0, 8.8, 9.4], "optB88-vdW": [0.08, 0.48, 7.6, 8.5, 9.2], "RPBE": [0.06, 0.45, 8.0, 8.8, 9.4], "bonds_at_the_saddle": "C–H 1.48 Å", "log10_prefactor": 12.7}, {"step": "C2H4* → C2H4(g)", "times": "27/2", "rev-vdW-DF2": [1.39, 1.39, 2.7, 5.1, 6.8], "r²SCAN+rVV10": [1.6, 1.6, 0.4, 3.2, 5.2], "optB88-vdW": [1.35, 1.35, 3.1, 5.5, 7.1], "RPBE": [0.61, 0.61, 11.0, 12.0, 12.7], "log10_prefactor": 17.3}, {"step": "Zn* → Zn(g)", "times": "9/2", "rev-vdW-DF2": [1.74, 1.74, -4.1, -1.0, 1.2], "r²SCAN+rVV10": [2.25, 2.25, -9.6, -5.5, -2.6], "optB88-vdW": [1.68, 1.68, -3.4, -0.4, 1.7], "RPBE": [1.26, 1.26, 0.9, 3.2, 4.8], "log10_prefactor": 14.3}]}]}, "competing_reactions": {"fastest_steps_of_each_reactant_and_ligand": {"Ir(acac)3*": [{"step": "Ir(acac)3* → Ir(CH3C(O)CC(CH3)O)(acac)2* + H*", "values": "as above"}, {"step": "Ir(acac)3* → Ir(acac)3(g)", "rev-vdW-DF2": [2.22, 2.22, -1.2, 3.0, 5.9], "r²SCAN+rVV10": [3.06, 3.06, -10.1, -4.4, -0.3], "optB88-vdW": [2.22, 2.22, -1.2, 3.0, 5.9], "RPBE": [-1.53, 0.0, 13.0, 13.1, 13.1], "log10_prefactor": 22.5}, {"step": "Ir(acac)3* + H* → Ir(acac)2* + Hacac*", "note": "Its top isn't a converged saddle, but is held where a learned potential's was.", "rev-vdW-DF2": [-0.9, -0.5, 2.1, 3.9], "r²SCAN+rVV10": [-1.02, -0.5, 2.0, 3.8], "optB88-vdW": [-0.87, 1.56, -1.8, 1.0, 2.9], "RPBE": [-0.32, 2.11, -7.6, -3.8, -1.2], "log10_prefactor": 14.7}], "Zn(C2H5)2*": [{"step": "Zn(C2H5)2* → Zn(C2H5)* + C2H5*", "note": "In DFT further bonds parted beyond its top.", "rev-vdW-DF2": [-0.72, 0.03, 12.2, 12.2, 12.3], "r²SCAN+rVV10": [-0.47, 0.11, 11.4, 11.6, 11.7], "optB88-vdW": [-0.82, 0.01, 12.4, 12.4, 12.4], "RPBE": [-1.34, 0.03, 12.2, 12.3, 12.3], "bonds_at_the_saddle": "Zn–C 2.75 Å", "log10_prefactor": 12.5}, {"step": "Zn(C2H5)2* → Zn(C2H5)2(g)", "rev-vdW-DF2": [1.87, 1.87, -1.2, 2.2, 4.6], "r²SCAN+rVV10": [2.52, 2.52, -8.1, -3.5, -0.3], "optB88-vdW": [1.81, 1.81, -0.5, 2.8, 5.1], "RPBE": [0.04, 0.04, 13.0, 13.1, 13.1], "log10_prefactor": 18.7}], "acac*": [{"step": "acac* → CH3C(O)CC(CH3)O* + H*", "rev-vdW-DF2": [-0.39, 0.5, 9.4, 10.2, 10.7], "r²SCAN+rVV10": [-0.48, 0.52, 9.2, 10.0, 10.5], "optB88-vdW": [-0.36, 0.51, 9.2, 10.0, 10.6], "RPBE": [-0.46, 0.32, 11.2, 11.7, 12.0], "bonds_at_the_saddle": "C–H 1.48 Å", "log10_prefactor": 14.5}, {"step": "acac* → CH3C(CH)O* + CH3CO*", "rev-vdW-DF2": [-0.71, 0.39, 9.1, 9.8, 10.3], "r²SCAN+rVV10": [-0.8, 0.41, 9.0, 9.7, 10.2], "optB88-vdW": [-0.7, 0.37, 9.3, 10.0, 10.4], "RPBE": [-0.94, 0.36, 9.5, 10.1, 10.6], "bonds_at_the_saddle": "C–C 2.10 Å", "log10_prefactor": 13.2}], "C2H5*": [{"step": "C2H5* → CH3CH* + H*", "rev-vdW-DF2": [-0.16, 0.33, 10.2, 10.6, 10.9], "r²SCAN+rVV10": [-0.24, 0.26, 11.0, 11.3, 11.5], "optB88-vdW": [-0.07, 0.44, 9.0, 9.6, 10.1], "RPBE": [-0.01, 0.45, 8.9, 9.6, 10.0], "bonds_at_the_saddle": "C–H 1.48 Å", "log10_prefactor": 13.5}, {"step": "C2H5* → C2H4* + H*", "values": "as above"}, {"step": "C2H5* → CH2* + CH3*", "rev-vdW-DF2": [0.11, 1.4, -1.2, 1.3, 3.1], "r²SCAN+rVV10": [0.05, 1.41, -1.3, 1.2, 3.0], "optB88-vdW": [0.16, 1.5, -2.3, 0.5, 2.4], "RPBE": [0.23, 1.57, -3.0, -0.1, 1.9], "bonds_at_the_saddle": "C–C 1.88 Å", "log10_prefactor": 13.6}]}, "the_precursor_alone": {"about": "One dose and purge of the precursor on the clean face at 400 °C, in rev-vdW-DF2's simulation.", "gases_given_off_less_taken_up_per_nm2": {"H2(g)": 4.9, "CO(g)": 2.9, "Ir(acac)3(g)": -0.48}, "left_on_each_nm2": {"C*": 4.0, "CH*": 0.16}, "one_of_its_routes": "Ir(acac)3(g) → Ir(s) + 6 CO(g) + 21/2 H2(g) + 9 C*", "steps": [{"step": "Ir(acac)3(g) → Ir(acac)3*", "values": "as above"}, {"step": "Ir(acac)3* → Ir(CH3C(O)CC(CH3)O)(acac)2* + H*", "values": "as above"}, {"step": "Ir(CH3C(O)CC(CH3)O)(acac)2* → Ir(acac)2* + CH3C(O)CC(CH3)O*", "values": "as above"}, {"step": "Ir(acac)2* → Ir(CH3C(O)CC(CH3)O)(acac)* + H*", "values": "as above"}, {"step": "Ir(CH3C(O)CC(CH3)O)(acac)* → Ir(acac)* + CH3C(O)CC(CH3)O*", "values": "as above"}, {"step": "Ir(acac)* → Ir(CH3C(O)CC(CH3)O)* + H*", "values": "as above"}, {"step": "Ir(CH3C(O)CC(CH3)O)* → Ir* + CH3C(O)CC(CH3)O*", "values": "as above"}, {"step": "CH3C(O)CC(CH3)O* → CH3C(C)O* + CH3CO*", "times": "3", "values": "as above"}, {"step": "CH3C(C)O* → CH3CO* + C*", "times": "3", "values": "as above"}, {"step": "CH3CO* → CH2CO* + H*", "times": "6", "values": "as above"}, {"step": "CH2CO* → CHCO* + H*", "times": "6", "values": "as above"}, {"step": "CHCO* → CO* + CH*", "times": "6", "values": "as above"}, {"step": "CO* → CO(g)", "times": "6", "values": "as above"}, {"step": "CH* → C* + H*", "times": "6", "rev-vdW-DF2": [0.47, 1.1, 2.6, 4.5, 5.8], "r²SCAN+rVV10": [0.37, 1.05, 3.2, 4.9, 6.2], "optB88-vdW": [0.5, 1.17, 1.9, 3.9, 5.3], "RPBE": [0.54, 1.17, 1.9, 3.9, 5.3], "bonds_at_the_saddle": "C–H 1.53 Å", "log10_prefactor": 14.2}, {"step": "2 H* → H2*", "times": "21/2", "values": "as above"}, {"step": "H2* → H2(g)", "times": "21/2", "values": "as above"}, {"step": "Ir* → Ir(s)", "values": "as above"}]}, "by_thermodynamics": {"about": "Each reactant's most favourable overall reaction by itself or with the film, whatever its rate, among the calculated solids and this network's gases, by rev-vdW-DF2's free energy at 300 °C.", "Ir(acac)3": {"reaction": "Ir(acac)3(g) → Ir(s) + 27/4 C(s) + 3 CO2(g) + 21/4 CH4(g)", "electronic energy, and free energy at 200, 300 and 400 °C with each gas at 1 bar, in eV": {"rev-vdW-DF2": [-4.68, -9.81, -10.78, -11.72], "r²SCAN+rVV10": [-4.52, -9.65, -10.61, -11.55], "optB88-vdW": [-4.56, -9.69, -10.65, -11.59], "RPBE": [-5.51, -10.64, -11.61, -12.55]}, "agreement": "The functionals agree on the sign at 300 °C, where they differ by up to 1.00 eV, or 9% of its mean size."}, "Zn(C2H5)2": {"reaction": "2/11 Ir(s) + Zn(C2H5)2(g) → 1/11 Ir2Zn11(s) + 3/2 C(s) + 5/2 CH4(g)", "electronic energy, and free energy at 200, 300 and 400 °C with each gas at 1 bar, in eV": {"rev-vdW-DF2": [-2.48, -3.25, -3.39, -3.53], "r²SCAN+rVV10": [-2.74, -3.51, -3.65, -3.79], "optB88-vdW": [-2.48, -3.25, -3.39, -3.52], "RPBE": [-2.07, -2.83, -2.97, -3.11]}, "agreement": "The functionals agree on the sign at 300 °C, where they differ by up to 0.68 eV, or 20% of its mean size."}}, "decomposition_in_the_gas": {"method": "Single points in Gaussian bases in our DFT code, on PBE0-D3(BJ) structures, for the single steps that a search with the learned potential OrbMol-v2 found likeliest. Saddles have transition-state theory's rates, and bonds that break without one a ceiling, from rejoining at every collision. The rates are for 10 Pa of the vapour in 100 Pa of N2, and are forward ones alone, so less is lost where the products rejoin. Surfaces, chains and routes of several steps aren't counted, and can be far faster. Against 5 measured rates of silanes' and aluminium alkyls' eliminations at high pressure, the rates were off by a mean factor of 18.1 in ωB97M-V, 19.8 in PBE0-D3(BJ) and 86.0 in r²SCAN-D4. As free-energy barriers, in ωB97M-V, 8 differences between them of over 0.2 eV (0.68 on average) were 29% off, and 100% had the right sign. So ωB97M-V missed our pass mark (tenfold, with differences under 50% off and 85% right in sign). No transition metal's rate was checked, nor the slowing at low pressure. These rates aren't in the simulation.", "Ir(acac)3": {"fastest_at_400_°C": "Ir(acac)3 → Ir(acac)2 + acac", "log10 of a ceiling on the calculated channels' forward rate per second at 200, 300 and 400 °C": {"ωB97M-V": [-12.3, -6.2, -2.0], "PBE0-D3(BJ)": [-11.5, -5.6, -1.4], "r²SCAN-D4": [-12.6, -6.5, -2.2], "ωB97M(2)": [-14.3, -7.9, -3.4]}}, "Zn(C2H5)2": {"fastest_at_400_°C": "Zn(C2H5)2 → Zn(C2H5) + C2H5", "doubts": ["The total lacks Zn(C2H5)2 → Zn(CH3CH) + C2H6, which has no rate but may be faster."], "log10 of a ceiling on the calculated channels' forward rate per second at 200, 300 and 400 °C": {"ωB97M-V": [-8.5, -4.7, -1.7], "PBE0-D3(BJ)": [-8.0, -4.0, -0.7], "r²SCAN-D4": [-6.4, -2.9, 0.0], "ωB97M(2)": [-8.7, -5.0, -2.1], "CCSD(T)": [-8.4, -4.7, -2.1]}}}}, "simulated_growth": {"about": "Simulated every 25 °C. Growth is the metal's atoms a nm² in the last cycle, and counts from 0.15. It's unlimited, as in chemical vapour deposition, if it's over 30 or if a dose of the precursor by itself still deposits over a quarter as much after 200 to 1,900 s of it, on the shared steps, which lack any traps or routes that this cycle's add. That deposit may then still be changing, by tenfold or more. What one reactant deposits otherwise is named at about that share, and etching is a net loss of the metal. Such rates assume an endless supply of gas. Self-limited growth needn't be saturated, since the cycle may clear the residues that stop a reactant by itself. A window is where growth is self-limited, the metal's share of the deposit is within 9 at.% of the film's, the precursor doesn't go on depositing with its residues, and no foreign solid is named. One is named only if it's favoured at the end of every dose (in unlimited growth, of the precursor's), among the elements and the incomplete set of compounds, nearly all binary, that were calculated. The face also has to hold over one atom a nm² of each of its foreign elements, even if only in whole ligands, so a solid may be favoured within a window too. Of several, the one that gains most for each of its atoms is named, though another may be more stable. All four functionals put every checked deposition from a halide, a carbonyl or RuO4 too far uphill, by about half of its enthalpy's mean size, so a lack of growth, or etching, may be false even where they agree.", "doubt": "The precursor's carbon has no sink in the model's main runs, so any that stays shuts the face, and limits the growth by assumption. A lack of deposition by the precursor alone, or a window's upper end, is therefore no sign that it's stable. In the other limit, if its carbon can also become graphite with no barrier, which may be too easy, the precursor alone first goes on depositing at 225 °C in rev-vdW-DF2. Only bare C atoms and chains become graphite, so any other fragments can jam the face, and delay that by over 100 K. Zn leaves as fast as its vapour pressure in the model allows at 200 to 650 °C in r²SCAN+rVV10. That rate is an upper bound, and the pressure can be several powers of ten off, so any etching, onset or end of growth there is unsure.", "rev-vdW-DF2": {"outcomes": {"50 to 650 °C": "no growth of Ir, with solid C favoured"}, "°C": [100, 150, 200, 250, 300, 350, 400], "Ir in a cycle": [0, 0, 0, 0, 0, 0, 0], "Ir from the precursor alone, with no sink for its carbon": [0, 0, 0, 0, 0, 0, 0], "Ir from the precursor alone, if its residues can form solids, and its carbon graphite, with no barrier": [0, 0, 0.04, 0.46, 3.3, 21, 100], "still_changing_in_the_last_cycle": "50 °C", "C left in broken ligands by its first dose": [14, 13, 11, 7.3, 5.6, 4.8, 4.3], "at_400_°C_where_the_cycles_give_no_growth": {"left_on_each_nm2": {"C*": 3.1, "CH*": 1.3, "C2*": 0.88, "CHC*": 0.28}, "most_limiting_step": "C2H2* → C2H2(g), in the dose and purge of Zn(C2H5)2. Its barrier on the bare face is 3.06 eV. Made ten times faster both ways, it raises the growth a few cycles later from 4e-06 to 1.7e-05, the most of 41 tried that pile up no residue. Over the last 20 of 200 more cycles the mean growth is 1.7e-05 with that haste, and 4e-06 without."}}, "r²SCAN+rVV10": {"outcomes": {"50 °C": "the cycles deposit an excess of the co-reactant's metal, with solid C favoured", "75 °C": "no growth of Ir, with solid C favoured", "100 to 625 °C": "the cycles deposit an excess of the co-reactant's metal, with solid C favoured; the co-reactant by itself, from the clean face, goes on depositing its own metal", "650 °C": "no growth of Ir, with solid C favoured"}, "°C": [100, 150, 200, 250, 300, 350, 400], "Ir in a cycle": [0, 0, 0, 0, 0, 0, 0], "Zn in a cycle": [1.2, 13, 210, 1800, 12000, 59000, 240000], "Ir from the precursor alone, with no sink for its carbon": [0, 0, 0, 0, 0, 0, 0], "Ir from the precursor alone, if its residues can form solids, and its carbon graphite, with no barrier": [0, 0, 0.011, 0.15, 1.3, 10, 66], "atoms from Zn(C2H5)2 alone, in one dose after a long exposure of the clean face": [0.99, 20, 210, 1800, 12000, 59000, 240000], "still_changing_in_the_last_cycle": "50 to 75 °C", "C left in broken ligands by its first dose": [14, 14, 11, 8.3, 7.1, 7.4, 6.6], "at_75_°C_where_the_cycles_give_no_growth": {"left_on_each_nm2": {"Zn*": 16, "Zn(C2H5)*": 4.2, "CH3C(C)O*": 2.8, "CH3C*": 2.3}}}, "optB88-vdW": {"outcomes": {"50 to 650 °C": "no growth of Ir, with solid C favoured"}, "°C": [100, 150, 200, 250, 300, 350, 400], "Ir in a cycle": [0, 0, 0, 0, 0, 0, 0], "Ir from the precursor alone, with no sink for its carbon": [0, 0, 0, 0, 0, 0, 0], "Ir from the precursor alone, if its residues can form solids, and its carbon graphite, with no barrier": [0, 0, 0.055, 0.58, 4.2, 26, 120], "C left in broken ligands by its first dose": [14, 13, 12, 9.1, 7.1, 5.4, 4.2], "at_400_°C_where_the_cycles_give_no_growth": {"left_on_each_nm2": {"C*": 3.8, "CH*": 0.51, "C2*": 0.46, "CHC*": 0.14}, "most_limiting_step": "Ir(acac)3* → Ir(CH3C(O)CC(CH3)O)(acac)2* + H*, in the dose and purge of Ir(acac)3. Its barrier on the bare face is 0.57 eV. Made ten times faster both ways, it raises the growth a few cycles later from 1.2e-05 to 0.00011, the most of 44 tried that pile up no residue. Over the last 20 of 200 more cycles the mean growth is 0.00011 with that haste, and 1.2e-05 without."}}, "RPBE": {"outcomes": {"50 to 650 °C": "no growth of Ir, with solid C favoured"}, "°C": [100, 150, 200, 250, 300, 350, 400], "Ir in a cycle": [0, 0, 0, 0, 0, 0, 0], "Ir from the precursor alone, with no sink for its carbon": [0, 0, 0, 0, 0, 0, 0], "Ir from the precursor alone, if its residues can form solids, and its carbon graphite, with no barrier": [0, 0, 0, 0, 0, 0, 0], "C left in broken ligands by its first dose": [0, 0, 0, 0, 0, 0, 0], "at_400_°C_where_the_cycles_give_no_growth": {"left_on_each_nm2": {"C*": 3.9}}}, "rev-vdW-DF2, if every adsorbate crowds every other": {"50 to 650 °C": "no growth of Ir, with solid C favoured"}}, "one_simulated_cycle": {"about": "Cycle 3 of rev-vdW-DF2's simulation at 400 °C, on each nm². Only the largest amounts are given.", "doses": [{"dose": "Ir(acac)3", "gases_given_off_less_taken_up": {"Zn(g)": 0.25, "H2(g)": 0.22, "C2H2(g)": 0.13}, "left_after_its_purge": {"C*": 3.5, "C2*": 0.98, "CH*": 0.75}}, {"dose": "Zn(C2H5)2", "gases_given_off_less_taken_up": {"C2H4(g)": 770000, "Zn(C2H5)2(g)": -590000, "Zn(g)": 590000, "H2(g)": 520000, "C2H6(g)": 230000, "C2H2(g)": 170000, "CH4(g)": 2.8}, "left_after_its_purge": {"C*": 3.1, "CH*": 1.3, "C2*": 0.88, "CHC*": 0.28, "Zn*": 0.25}}]}, "simulated_window_up_to_400_°C": {"rev-vdW-DF2": "none", "r²SCAN+rVV10": "none", "optB88-vdW": "none", "RPBE": "none", "agreement": "No functional has one.", "rev-vdW-DF2, if every adsorbate crowds every other": "none"}}